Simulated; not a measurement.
{"material": "amorphous Ca₀.₈Ti₀.₂O₁.₂ on 4H-SiC", "family": "amorphous insulators on GaN and silicon carbide", "design": {"channel": "4H-SiC", "host": "Ca", "guest": "Ti", "share": 0.2, "nitrogen": 0}, "what": "one cell of amorphous Ca₀.₈Ti₀.₂O₁.₂", "formula": "Ca40Ti10O60", "method": "Quenched from the melt with the learned potential PET-MAD, which also gave the vibrations, and relaxed with its cell in r²SCAN (our DFT code). The gap with vibrations is from one snapshot, so its difference from the gap at rest is noisy. A gap is at Γ. It passes over one filled level for every 20 anions, and up to as many empty ones that are spread over fewer than ten atoms. The optical permittivity is from r²SCAN in VASP.", "check_against_measurements": {"summary": "Barriers for holes were compared with 18 photoemission values from three groups, mostly of simple oxides on GaN. A change of insulator within one group's values was 0.63 eV off, against 1.03 eV for predicting no change, but among the metal oxides alone it was hardly better than predicting no change. Barriers for electrons failed the same check (1.6 eV off, no better than no change), and oxynitrides, the interface's own dipole and the other properties are unchecked.", "properties": {"barrier for holes": {"bar": "missed, with an error in a change of 0.63 eV, where 0.5 was allowed and predicting no change gives 1.03", "least_change_taken_as_resolved": "0.65 eV"}}, "failed": {"barrier for electrons": "an error in a change of 1.63 eV, against a bar of 0.50 and 1.60 for predicting no change"}}, "known_limit": "Against 12 measured cases on GaN and SiC, ten of this method's conduction edges were within about 0.8 eV, as often high as low. MgO's was about 3 eV too low, and that of an oxide of Al and Ti 1.5 eV too high. So a change in the barrier for electrons between insulators was no better than predicting none.", "caveats": ["By our own rule, a cell is partly crystallised if its cations' strongest Bragg peak is over half a perfect crystal's. Glassy ones have 0.15 to 0.4 of it, and some lie between.", "The hybrid's gaps of these glasses can miss those of real films by about 2 eV either way. Silica's is 9.9 eV against a measured 8.9 (Afanas'ev and Stesmans, 2000), and MgO's barriers on GaN are 2.3 eV for holes and 0.1 for electrons, against a measured 1.2 and 2.8 (Supardan and colleagues, 2019)."], "quench_ps": 14.4, "partly_crystallised": false, "density_g_cm3": 2.943, "optical_permittivity_zz": 3.29, "gap_ev": {"r2scan": 3.681, "hse06": 4.646, "dielectric_dependent_pbe0": 5.849, "dielectric_dependent_pbe0_with_vibrations": 5.483}, "cations": {"Ca": {"anions_around": 5.475, "median_bond_angstrom": 2.343}, "Ti": {"anions_around": 4.5, "median_bond_angstrom": 1.843}}, "largest_force_left_ev_angstrom": 0.046, "structure_from_learned_potential": {"lattice_angstrom": [[12.019, 0.0, 0.0], [0.0, 12.019, 0.0], [0.0, 0.0, 12.019]], "sites_fractional": [["O", 0.6052, 0.5709, 0.8571], ["Ca", 0.5381, 0.1694, 0.8298], ["O", 0.4905, 0.9188, 0.1903], ["O", 0.8029, 0.486, 0.052], ["Ca", 0.6458, 0.951, 0.3117], ["O", 0.7376, 0.7465, 0.8004], ["Ca", 0.1497, 0.0307, 0.2735], ["O", 0.1878, 0.9308, 0.8827], ["O", 0.4005, 0.0146, 0.8454], ["Ca", 0.5318, 0.7319, 0.2114], ["O", 0.0003, 0.7549, 0.8657], ["Ca", 0.6278, 0.4949, 0.1368], ["O", 0.2616, 0.1746, 0.3187], ["Ca", 0.2477, 0.3613, 0.7865], ["O", 0.6868, 0.9499, 0.5164], ["O", 0.3678, 0.5088, 0.7338], ["O", 0.3969, 0.2601, 0.743], ["Ca", 0.1481, 0.7576, 0.9904], ["Ca", 0.6391, 0.1854, 0.0623], ["O", 0.3122, 0.731, 0.7919], ["Ti", 0.421, 0.4153, 0.3098], ["Ca", 0.5939, 0.604, 0.4559], ["Ca", 0.9989, 0.5204, 0.2698], ["Ti", 0.8613, 0.3614, 0.1144], ["Ca", 0.4109, 0.6458, 0.9336], ["O", 0.2823, 0.9172, 0.6719], ["O", 0.0105, 0.3751, 0.1182], ["O", 0.8187, 0.9679, 0.7393], ["Ca", 0.1217, 0.4742, 0.0037], ["Ca", 0.5138, 0.9531, 0.9999], ["O", 0.8078, 0.3476, 0.2561], ["O", 0.541, 0.8091, 0.8769], ["Ca", 0.8095, 0.1334, 0.8339], ["O", 0.7686, 0.7009, 0.5497], ["O", 0.1584, 0.8936, 0.3973], ["Ca", 0.6736, 0.5998, 0.6892], ["O", 0.306, 0.4268, 0.21], ["Ca", 0.4219, 0.1091, 0.2429], ["O", 0.0816, 0.3725, 0.375], ["Ca", 0.1542, 0.2879, 0.215], ["O", 0.6899, 0.267, 0.7818], ["Ca", 0.2832, 0.0953, 0.9795], ["Ca", 0.8785, 0.0847, 0.1347], ["O", 0.8756, 0.8773, 0.3832], ["O", 0.5817, 0.3612, 0.0217], ["Ti", 0.3149, 0.8918, 0.817], ["O", 0.6603, 0.7542, 0.3429], ["Ca", 0.132, 0.7333, 0.7072], ["Ca", 0.8748, 0.977, 0.555], ["O", 0.3775, 0.3964, 0.4547], ["O", 0.046, 0.6186, 0.1083], ["O", 0.8326, 0.4926, 0.7518], ["O", 0.2545, 0.6535, 0.5778], ["Ca", 0.3632, 0.0934, 0.6676], ["Ti", 0.3698, 0.6447, 0.6732], ["O", 0.0125, 0.1525, 0.2364], ["O", 0.7341, 0.1891, 0.4991], ["O", 0.5161, 0.5353, 0.2957], ["O", 0.3547, 0.7458, 0.2535], ["O", 0.2137, 0.2777, 0.9872], ["O", 0.6276, 0.4591, 0.5676], ["O", 0.5541, 0.645, 0.055], ["Ti", 0.319, 0.8664, 0.1523], ["Ca", 0.2385, 0.6124, 0.1903], ["Ti", 0.6404, 0.7051, 0.9263], ["O", 0.144, 0.3594, 0.631], ["Ca", 0.4037, 0.3286, 0.06], ["Ca", 0.9412, 0.2462, 0.3857], ["Ca", 0.1346, 0.5148, 0.5065], ["O", 0.0454, 0.409, 0.8457], ["O", 0.3475, 0.829, 0.0092], ["O", 0.666, 0.0471, 0.9306], ["Ti", 0.8001, 0.7485, 0.4071], ["O", 0.4536, 0.1494, 0.04], ["O", 0.5007, 0.6764, 0.6067], ["Ca", 0.2703, 0.7537, 0.4187], ["Ca", 0.7513, 0.3346, 0.6232], ["Ca", 0.8985, 0.6467, 0.9964], ["Ca", 0.6421, 0.8926, 0.7111], ["O", 0.2577, 0.5887, 0.003], ["O", 0.552, 0.0706, 0.6602], ["O", 0.2859, 0.0164, 0.1482], ["Ti", 0.9742, 0.452, 0.7164], ["O", 0.709, 0.0995, 0.2148], ["O", 0.1981, 0.1506, 0.6059], ["O", 0.5416, 0.0949, 0.4026], ["O", 0.9333, 0.0372, 0.9633], ["O", 0.8337, 0.2473, 0.0178], ["Ca", 0.232, 0.2756, 0.4663], ["Ca", 0.6622, 0.2395, 0.3287], ["Ca", 0.0279, 0.2332, 0.9462], ["Ca", 0.0157, 0.9613, 0.81], ["O", 0.8877, 0.6513, 0.3361], ["O", 0.5007, 0.3017, 0.248], ["O", 0.9968, 0.127, 0.5271], ["O", 0.9367, 0.3328, 0.6207], ["O", 0.1685, 0.8287, 0.1625], ["O", 0.0185, 0.8666, 0.6391], ["Ca", 0.7996, 0.9031, 0.9211], ["Ca", 0.0362, 0.7794, 0.3012], ["O", 0.7509, 0.757, 0.0246], ["O", 0.1406, 0.629, 0.3531], ["Ca", 0.4669, 0.3893, 0.6257], ["Ca", 0.1388, 0.9786, 0.5537], ["Ca", 0.8927, 0.7303, 0.6991], ["Ca", 0.7065, 0.4146, 0.8924], ["Ti", 0.6246, 0.0835, 0.5278], ["Ti", 0.0576, 0.2184, 0.6374], ["O", 0.026, 0.5816, 0.6536], ["O", 0.0204, 0.1602, 0.7716]]}, "structure_after_r2scan": {"lattice_angstrom": [[12.154, 0.078, 0.042], [0.078, 11.968, 0.02], [0.042, 0.02, 11.799]], "sites_fractional": [["O", 0.6014, 0.57, 0.8532], ["Ca", 0.5375, 0.1672, 0.8267], ["O", 0.4899, 0.9227, 0.1892], ["O", 0.8016, 0.4904, 0.0515], ["Ca", 0.644, 0.9529, 0.3087], ["O", 0.7575, 0.7242, 0.816], ["Ca", 0.1482, 0.032, 0.2699], ["O", 0.183, 0.9334, 0.8837], ["O", 0.395, 0.0151, 0.844], ["Ca", 0.5336, 0.7358, 0.2085], ["O", 0.0138, 0.7448, 0.8622], ["Ca", 0.6286, 0.4928, 0.1448], ["O", 0.2587, 0.1734, 0.3213], ["Ca", 0.2494, 0.3578, 0.7843], ["O", 0.6883, 0.9474, 0.5075], ["O", 0.3713, 0.5093, 0.7349], ["O", 0.3964, 0.2565, 0.7352], ["Ca", 0.1541, 0.7522, 0.9885], ["Ca", 0.6342, 0.1916, 0.067], ["O", 0.3151, 0.7302, 0.7937], ["Ti", 0.4201, 0.4168, 0.315], ["Ca", 0.5903, 0.6106, 0.4563], ["Ca", 0.0022, 0.5237, 0.2719], ["Ti", 0.8615, 0.3656, 0.1152], ["Ca", 0.4174, 0.6332, 0.9293], ["O", 0.2812, 0.9134, 0.6688], ["O", 0.0094, 0.3803, 0.1175], ["O", 0.8103, 0.9593, 0.7382], ["Ca", 0.1186, 0.4792, 0.9986], ["Ca", 0.5096, 0.9591, 0.9972], ["O", 0.8047, 0.3495, 0.2579], ["O", 0.5667, 0.8176, 0.8792], ["Ca", 0.8048, 0.1306, 0.8338], ["O", 0.7657, 0.7183, 0.5583], ["O", 0.1524, 0.8958, 0.396], ["Ca", 0.6823, 0.5952, 0.6896], ["O", 0.3065, 0.4266, 0.2148], ["Ca", 0.4193, 0.1116, 0.2438], ["O", 0.0854, 0.3739, 0.3751], ["Ca", 0.1539, 0.2901, 0.2142], ["O", 0.6852, 0.2679, 0.7785], ["Ca", 0.283, 0.1025, 0.9768], ["Ca", 0.8744, 0.0852, 0.1384], ["O", 0.8745, 0.8789, 0.3754], ["O", 0.5797, 0.3671, 0.0223], ["Ti", 0.3099, 0.8926, 0.8192], ["O", 0.662, 0.7533, 0.3411], ["Ca", 0.1359, 0.7334, 0.7037], ["Ca", 0.8748, 0.9749, 0.5528], ["O", 0.3719, 0.3984, 0.4616], ["O", 0.048, 0.6242, 0.1079], ["O", 0.8364, 0.4833, 0.7386], ["O", 0.2633, 0.6545, 0.5742], ["Ca", 0.3653, 0.0871, 0.661], ["Ti", 0.375, 0.6467, 0.6733], ["O", 0.0129, 0.1567, 0.2327], ["O", 0.7326, 0.1864, 0.5042], ["O", 0.5101, 0.5388, 0.2997], ["O", 0.3576, 0.7487, 0.2527], ["O", 0.2107, 0.2824, 0.9836], ["O", 0.6293, 0.4612, 0.5614], ["O", 0.5536, 0.6391, 0.0565], ["Ti", 0.3206, 0.8675, 0.149], ["Ca", 0.2445, 0.6122, 0.1907], ["Ti", 0.6463, 0.7, 0.933], ["O", 0.1347, 0.3607, 0.635], ["Ca", 0.4021, 0.3379, 0.0584], ["Ca", 0.9441, 0.2509, 0.3899], ["Ca", 0.1478, 0.515, 0.5043], ["O", 0.0402, 0.4073, 0.8438], ["O", 0.3513, 0.8283, 0.0026], ["O", 0.659, 0.0578, 0.9369], ["Ti", 0.7995, 0.7526, 0.4074], ["O", 0.4494, 0.157, 0.0397], ["O", 0.5076, 0.6853, 0.6142], ["Ca", 0.2681, 0.7594, 0.4164], ["Ca", 0.7547, 0.3369, 0.6208], ["Ca", 0.8971, 0.6553, 0.9944], ["Ca", 0.6483, 0.8692, 0.6915], ["O", 0.2648, 0.5784, 0.0029], ["O", 0.5525, 0.0574, 0.6632], ["O", 0.2867, 0.0183, 0.145], ["Ti", 0.9811, 0.4465, 0.7056], ["O", 0.7071, 0.1041, 0.2192], ["O", 0.1952, 0.1507, 0.6166], ["O", 0.5382, 0.0976, 0.4072], ["O", 0.9142, 0.0222, 0.9678], ["O", 0.8341, 0.2515, 0.0169], ["Ca", 0.2308, 0.2743, 0.4713], ["Ca", 0.6615, 0.2427, 0.3351], ["Ca", 0.025, 0.2407, 0.946], ["Ca", 0.0062, 0.9507, 0.8191], ["O", 0.8888, 0.6508, 0.344], ["O", 0.5023, 0.3044, 0.2516], ["O", 0.9993, 0.1213, 0.5257], ["O", 0.9374, 0.3269, 0.606], ["O", 0.1731, 0.8288, 0.1607], ["O", 0.0173, 0.8656, 0.6396], ["Ca", 0.7737, 0.9058, 0.9248], ["Ca", 0.0353, 0.7807, 0.297], ["O", 0.7466, 0.7568, 0.0395], ["O", 0.1426, 0.6316, 0.3521], ["Ca", 0.4734, 0.3888, 0.6279], ["Ca", 0.1365, 0.9789, 0.5572], ["Ca", 0.9002, 0.7235, 0.6994], ["Ca", 0.7064, 0.4146, 0.8922], ["Ti", 0.6249, 0.0803, 0.5305], ["Ti", 0.0521, 0.2134, 0.6395], ["O", 0.032, 0.5797, 0.6484], ["O", 0.0064, 0.1561, 0.775]]}, "run_times": ["r²SCAN and HSE06 on the channel's crystal in our DFT code (8 atoms): 8 s on 16 vCPUs (Intel Xeon).", "melt, quench and vibrations of the glass with PET-MAD, 6 runs (110 atoms): 1,774 to 5,575 s each on 4 vCPUs (AMD EPYC).", "r²SCAN relaxation of the glass in our DFT code, 6 runs (110 atoms): 183 to 879 s each on 16 vCPUs (Intel Xeon).", "levels of the glass in our DFT code, once with HSE06 and twice with dielectric-dependent PBE0, 6 runs (110 atoms): 366 to 695 s each on 16 vCPUs (AMD EPYC, Intel Xeon).", "melt and quench of the insulator on the channel with PET-MAD, 10 runs (279 atoms): 782 to 3,190 s each on 16 vCPUs (AMD EPYC, Intel Xeon).", "r²SCAN relaxation of the stack in our DFT code, 10 runs (375 atoms): 190 to 573 s each on 16 vCPUs (AMD EPYC, Intel Xeon)."]}